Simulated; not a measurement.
{"formula": "Ta2Cr2CoNi", "space_group": "Amm2", "property": "orbital make-up of the electronic states", "method": {"name": "r²SCAN, with Löwdin's projections of the states", "program": "our DFT code", "known_error": "In our tests on 61 crystals, our DFT code and VASP agreed within 0.05 eV on a centre and 1 point on a share nine times in ten, but another choice of orbitals often changes a share by 10 to 60% of itself, and typically moves a centre by 0.1 eV, or by 0.3 for an early metal's d and 0.7 for a metal's p."}, "notes": ["Our DFT code projects the states on free atoms' orbitals, made orthogonal by Löwdin's method, and our own script averages over energy, so counts and shares are approximate.", "A shell's centre is the mean energy of the middle 80% of its filled states, over all its element's atoms, and its marks are the means around their 10% and 90% points. Its count includes its share of the bonds, so a formally empty shell has one too.", "Energies are from the Fermi level, and states are counted down to −12 eV, or −17 for Ta 5d and Cr 3d. A shell may have gaps between its marks, so its centre is a mean and needn't be a level. Weight in a distant band can pull a mark far out, and the centre too.", "Densities of states are of both spins, and are converged to about 5%, except beside narrow peaks and in dips. Those at the Fermi level are averaged over about 0.1 eV, so beside a steep edge they take in its tail.", "The rest of the states lies in shells that aren't named, such as most elements' outer s, or in no orbital, as between the atoms. Most metals' empty p shells aren't projected on, so their neighbours' counts and shares take in part of that weight.", "These states are calculated without spin–orbit coupling, which would split Ta 5d.", "The remaining notes are on the crystal's structure and ground state.", "r²SCAN puts the magnetic metals Cr, Fe and Co too low in energy beside many of their compounds, so one that has been made can seem unstable, most of all where that element is among its competing phases.", "r²SCAN can give a metal moments that are too large, or that the real one lacks, and can choose the wrong order."], "caution": "The crystal's structure or ground state is in some doubt; see the notes after the results.", "values": {"filled_shells": {"Ta 5d": {"electrons_per_atom": 4.0, "centre_eV": -2.44, "lower_mark_eV": -4.7, "upper_mark_eV": -0.4}, "Cr 3d": {"electrons_per_atom": 5.2, "centre_eV": -2.09, "lower_mark_eV": -4.2, "upper_mark_eV": -0.5}, "Co 3d": {"electrons_per_atom": 7.8, "centre_eV": -2.5, "lower_mark_eV": -4.4, "upper_mark_eV": -0.7}, "Ni 3d": {"electrons_per_atom": 8.7, "centre_eV": -2.53, "lower_mark_eV": -4.0, "upper_mark_eV": -0.8}}, "states_at_the_fermi_level_per_eV_per_atom": 0.96, "mean_states_per_eV_per_atom_in_ranges_from_the_fermi_level": {"−1.5 to 0 eV": 1.13, "−0.3 to 0 eV": 1.07, "0 to 0.3 eV": 0.88, "0 to 1.5 eV": 0.91}, "shares_at_the_fermi_level_percent": {"Ta 5d": 32, "Cr 3d": 31, "Ni 3d": 14, "Co 3d": 13, "the rest": 10}, "states_at_the_fermi_level_per_eV_per_atom_of_its_element": {"Ta 5d": 0.92, "Cr 3d": 0.89, "Co 3d": 0.77, "Ni 3d": 0.83}}, "structure": {"cell": {"a": 8.058, "b": 4.768, "c": 8.247}, "sites": [["Ta", "4c", 0.1874, 0, 0], ["Ta", "4c", 0.3184, 0, 0.3329], ["Cr", "2a", 0, 0, 0.494], ["Cr", "2b", 0.5, 0, 0.827], ["Cr", "4d", 0, 0.2449, 0.2515], ["Co", "4e", 0.5, 0.2443, 0.0756], ["Ni", "4c", 0.2511, 0, 0.664]], "relaxed_in": "r²SCAN", "starting_structure": "a calculated one, made by putting other elements into a structure from the Materials Project or the Crystallography Open Database and relaxing it with the learned potential PET-OMat"}, "ground_state": {"method": "r²SCAN", "program": "our DFT code", "energy_above_hull_meV_per_atom": 105, "magnetic_order": "ferrimagnetic", "kind_of_order_is_decided_in_this_method": false}, "notes_on_the_results": {"notes": ["Within 1.5 eV of the Fermi level the density of states, per eV and atom and averaged over about 0.1 eV, is highest (1.40) at −1.35 eV. Within 1.5 eV of the Fermi level it is lowest (0.75) at +0.45 eV.", "The remaining notes are on the crystal's structure and ground state.", "The magnetic order is undecided, since the lowest states are too close to rank with confidence."]}, "run_times": {"this_property": ["Our DFT code, r²SCAN single point with density of states (12 atoms, 405 k-points, 2,048-point k-mesh for the density of states, spin-polarised): 3.4 min on 16 vCPUs (AMD EPYC)."]}}